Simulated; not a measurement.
{"formula": "TiFe4Si3", "space_group": "P4/mmm", "property": "Seebeck coefficient against doping and temperature", "of": {"carriers": "electrons"}, "method": {"name": "Boltzmann equation at a constant relaxation time, on HSE06's bands with spin–orbit coupling", "program": "The DFT code and BoltzTraP2 26.3.1", "known_error": "In our tests on five undoped semimetals at 300 K, it had the wrong sign in two, and missed the measured coefficients by 8 to 79 μV/K, while it gave another, Fe₂VAl, a false gap of about 1 eV. In later tests with the DFT code on ScAs and WSi₂, whose bands overlap by over 1 eV, it had the right signs, and missed their small coefficients by up to 7 μV/K. In our tests on 16 doped crystals with gaps under 1 eV in r²SCAN, it missed 66 measured coefficients by 20 μV/K in the median, and nine in ten by under 70. Our tests had bands that were fitted to HSE06's levels at fewer k-points."}, "notes": ["In an intermetallic compound of a transition metal, HSE06 can make the gap far too wide.", "Each mass is that of one parabolic band with as many electrons and the same conductivity or Seebeck coefficient. Those are of the electrons alone, and count the undoped crystal's own among them.", "The values without an axis are for grains of all orientations side by side.", "While one sign of carrier conducts, the coefficient depends on how the relaxation time changes with energy, and not on its length. The second set of values has scattering in proportion to the density of states, which in doped crystals missed measurements by more, nearly always falling short, and sometimes had the wrong sign.", "Doping only moves the Fermi level in the static crystal's bands, which is crude at 10²¹ per cm³. Phonon drag and polarons are left out, and whether the crystal can be so doped or so heated isn't calculated.", "The remaining notes are on the crystal's structure and ground state.", "In an intermetallic compound, boride, carbide or silicide of a transition metal, the gap in r²SCAN can be too wide as well as too narrow."], "caution": "Some of these results are doubtful; see the notes after them.", "structure": {"cell": {"a": 3.924, "c": 5.552}, "sites": [["Ti", "1a", 0, 0, 0], ["Fe", "4i", 0, 0.5, 0.2594], ["Si", "1b", 0, 0, 0.5], ["Si", "1c", 0.5, 0.5, 0], ["Si", "1d", 0.5, 0.5, 0.5]], "relaxed_in": "r²SCAN", "starting_structure": "a guess, made by putting other elements into another crystal's structure, and relaxing or resizing it with learned potentials"}, "values": {"net_doping_per_cm3": [1e+18, 1e+19, 1e+20, 1e+21], "seebeck_coefficient_microvolt_per_K": {"300 K": [-696, -499, -315, -175], "600 K": [-836, -638, -441, -251], "900 K": [17, -661, -490, -294]}, "seebeck_coefficient_with_scattering_by_density_of_states_microvolt_per_K": {"300 K": [-550, -352, -160, -23], "600 K": [-696, -502, -306, -129], "900 K": [611, -339, -384, -199]}, "seebeck_coefficient_by_axis_microvolt_per_K": {"a": {"300 K": [-676, -479, -295, -158], "600 K": [-821, -624, -427, -239], "900 K": [118, -646, -481, -287]}, "c": {"300 K": [-856, -657, -456, -241], "600 K": [-884, -686, -487, -286], "900 K": [-488, -703, -512, -313]}}, "conductivity_over_relaxation_time_1e18_per_ohm_m_s": {"300 K": [0.018, 0.18, 1.7, 13], "600 K": [0.011, 0.11, 1.0, 9.8], "900 K": [0.021, 0.083, 0.82, 7.9]}, "conductivity_over_relaxation_time_by_axis_1e18_per_ohm_m_s": {"a": {"300 K": [0.024, 0.24, 2.2, 15], "600 K": [0.012, 0.12, 1.2, 11], "900 K": [0.026, 0.092, 0.89, 8.5]}, "c": {"300 K": [0.0059, 0.059, 0.62, 7.6], "600 K": [0.0073, 0.073, 0.73, 7.4], "900 K": [0.011, 0.067, 0.66, 6.6]}}, "undoped_seebeck_coefficient_microvolt_per_K": {"600 K": 694, "900 K": 507}, "undoped_seebeck_coefficient_with_scattering_by_density_of_states_microvolt_per_K": {"600 K": 900, "900 K": 618}, "undoped_seebeck_coefficient_by_axis_microvolt_per_K": {"a": {"600 K": 746, "900 K": 551}, "c": {"600 K": 284, "900 K": 118}}, "undoped_conductivity_over_relaxation_time_1e18_per_ohm_m_s": {"600 K": 0.00042, "900 K": 0.031}, "undoped_conductivity_over_relaxation_time_by_axis_1e18_per_ohm_m_s": {"a": {"600 K": 0.00056, "900 K": 0.042}, "c": {"600 K": 0.00014, "900 K": 0.0095}}, "undoped_carriers_of_each_sign_per_cm3": {"600 K": 6000000000000000.0, "900 K": 5e+17}, "fermi_level_above_the_conduction_band_bottom_eV": {"300 K": [-0.13, -0.08, -0.01, 0.06], "600 K": [-0.36, -0.24, -0.12, 0.0], "900 K": [-0.6, -0.43, -0.25, -0.07]}, "conductivity_mass_in_electron_masses": {"300 K": [1.6, 1.6, 1.7, 2.2], "600 K": [2.7, 2.7, 2.7, 2.9], "900 K": [3.4, 3.4, 3.5, 3.6]}, "seebeck_mass_in_electron_masses": {"300 K": [4.8, 4.8, 5.3, 7.7], "600 K": [7.1, 7.1, 7.1, 7.4], "900 K": [7.0, 7.0, 7.0, 7.0]}, "highest_power_factor_over_relaxation_time_1e10_W_per_m_K2_s": {"300 K": 39, "600 K": 62, "900 K": 68}, "doping_at_that_power_factor_per_cm3": {"300 K": 1e+21, "600 K": 1e+21, "900 K": 1e+21}, "seebeck_coefficient_at_that_power_factor_microvolt_per_K": {"300 K": -175, "600 K": -251, "900 K": -294}, "gap_of_these_bands_eV": 1.1}, "ground_state": {"method": "r²SCAN", "program": "dft", "energy_above_hull_meV_per_atom": 0, "magnetic_order": "none"}, "notes_on_the_results": {"notes": ["HSE06's levels were calculated at every k-point. A rough fit to them, from r²SCAN's bands, served only to choose the first of those k-points.", "The bands have a gap of 1.10 eV, against a gap of 0.15 eV in r²SCAN with spin–orbit coupling.", "Within 0.3 eV of their bottom, the conduction bands have minima at Z (one valley), at Γ (one valley, 0.04 eV higher), at Γ (one valley, 0.08 eV higher), at M (one valley, 0.08 eV higher) and further off at other points. Valleys with a barrier of under 15 meV between them count as one. Where two bands cross, the interpolation can make the crossing look like a valley.", "The sums count the calculated bands' states within 1.2 eV of the band edges, with BoltzTraP2's limit on the Fermi function's argument (fd._FD_XMAX) set to 60. For the second set, our script finds the mean squared velocity at each energy in bins of 0.005 meV, on up to eight randomly shifted k-meshes.", "BoltzTraP2 interpolated the bands from 197 k-points that symmetry leaves distinct, and misses further points near the edges by about 1 meV. As a check, the sums were repeated with those further points in the interpolation, with other random shifts. That changes the given tables of Seebeck coefficients and conductivities by 2% or less, with a coefficient's size taken as at least 86 μV/K and at most 500.", "The undoped crystal's own electrons and holes change the coefficient by 10 μV/K or more up to 10¹⁹ per cm³ at 900 K, and the second set's often at heavier doping and lower temperature too. Those values, of which some even have their sign reversed, hang on the gap, and on giving electrons and holes the same relaxation time.", "The undoped values hang on the gap, and the coefficient above all on the assumption that electrons and holes have the same relaxation time. At 600 K they hold only for a perfect crystal, since a real one's defects can outnumber so few carriers. At 300 K so few carriers cross the gap that they aren't given.", "The highest power factor is sought among the dopings of 10¹⁷ to 10²¹ per cm³ that give the coefficient the carriers' own sign, and leave the Fermi level within 0.5 eV of the gap. At 300, 600 and 900 K it is still rising at one of those limits."]}, "run_times": {"this_property": ["r²SCAN+SOC single point with band energies, 4 runs (8 atoms, 216 k-points): from 8 s (bands at 34 k-points) to 19 s (bands at 144 k-points) on 16 vCPUs (AMD EPYC), summing to 49 s.", "r²SCAN+SOC single point with band energies, 4 runs (8 atoms, 216 k-points): from 19 s (bands at 13 k-points) to 24 s (bands at 17 k-points) on 4 vCPUs (Intel Xeon), summing to 87 s.", "Gaussian-process model of a hybrid's correction to the bands, 4 runs: 1 to 2 s each on 4 vCPUs (Intel Xeon), summing to 7 s.", "HSE06+SOC single point with band energies, 3 runs (8 atoms, 75 k-points, light settings): from 39 s to 45 s (both of those: bands at 12 k-points) on 16 vCPUs (AMD EPYC), summing to 2.1 min.", "HSE06+SOC single point with band energies, 2 runs (8 atoms, 75 k-points, bands at 151 k-points, light settings): 5.9 to 8.1 min each on 16 vCPUs (Intel Xeon).", "BoltzTraP2, band interpolation and Boltzmann transport, 2 runs (8 atoms, 11 bands): 21 s (197 irreducible k-points) and 27 s (221 irreducible k-points) on 4 vCPUs (AMD EPYC).", "BoltzTraP2, band interpolation and search for valleys (8 atoms, 11 bands, 197 irreducible k-points): 6 s on 4 vCPUs (AMD EPYC).", "Together these used 4.7 vCPU-hours."]}}